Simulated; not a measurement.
{"formula": "Ta3Co3C", "space_group": "Fd-3m", "property": "phonon spectrum", "method": {"name": "harmonic phonons by finite displacements in r²SCAN", "program": "13 for the dynamical matrices, with our own scripts for the force constants, their interpolation and the sums", "known_error": "In our tests of r²SCAN, 11 of 136 crystals with a measured structure had an imaginary mode, and in 7 crystals whose lowest mode was at 20i to 73i cm⁻¹, VASP's lay within 9 cm⁻¹ of it. Those tests had phonopy's usual interpolation, and not this one, which hasn't been tested against measurement. It's least sure for the softest sound waves, which it can make too stiff or too soft, above all in layers, chains or molecules."}, "notes": ["The force constants are from frozen waves at 3 distinct wavevectors, on a superlattice that is at least 16 Å across.", "The electrons are smeared by 0.15 eV, which weakens any anomaly that comes from the Fermi surface.", "The zone's boundary is listed only where a wave doubles the cell.", "The k-points can move a metal's low modes far: in our tests a denser mesh raised one by half in one metal, and made a large imaginary one real in another.", "A negative frequency is an imaginary one.", "The values leave out spin–orbit coupling.", "The remaining notes are on the crystal's structure and ground state.", "r²SCAN puts the magnetic metals Cr, Fe and Co too low in energy beside many of their compounds, so one that has been made can seem unstable, most of all where that element is among its competing phases.", "r²SCAN can give a metal moments that are too large, or that the real one lacks, and can choose the wrong order."], "caution": "Some of these results are doubtful; see the notes after them.", "structure": {"origin_choice": 2, "cell": {"a": 11.317}, "sites": [["Ta", "48f", 0.4317, 0.125, 0.125], ["Co", "16c", 0, 0, 0], ["Co", "32e", 0.2025, 0.2025, 0.2025], ["C", "16d", 0.5, 0.5, 0.5]], "relaxed_in": "r²SCAN", "starting_structure": "a calculated one from the Materials Project"}, "values": {"has_imaginary_modes": true, "most_imaginary_frequency_cm-1": -98, "most_imaginary_at": "Γ", "highest_frequency_cm-1": 720, "optical_frequencies_at_gamma_cm-1": [-98, -98, 79, 79, 79, 87, 87, 88, 88, 88, 90, 90, 90, 100, 100, 100, 107, 107, 110, 120, 120, 120, 121, 121, 121, 125, 125, 125, 127, 143, 143, 143, 144, 144, 144, 156, 156, 156, 168, 168, 168, 170, 170, 170, 181, 181, 181, 191, 191, 191, 214, 214, 214, 214, 217, 217, 217, 220, 220, 220, 222, 222, 243, 249, 249, 287, 287, 287, 295, 643, 643, 643, 648, 648, 648, 697, 707, 707, 707, 720, 720], "frequencies_at_zone_boundary_cm-1": {"L": [-44, -44, 54, 54, 54, 54, 70, 71, 71, 73, 73, 74, 83, 87, 87, 88, 93, 93, 106, 106, 113, 113, 115, 121, 122, 124, 124, 125, 125, 127, 127, 137, 140, 140, 142, 149, 149, 150, 158, 158, 159, 159, 160, 162, 167, 167, 169, 169, 169, 169, 183, 193, 193, 196, 206, 206, 206, 217, 221, 221, 228, 228, 237, 237, 246, 246, 246, 247, 286, 287, 287, 291, 644, 644, 645, 665, 676, 677, 677, 686, 686, 704, 714, 714], "X": [18, 18, 45, 45, 60, 60, 62, 62, 77, 77, 80, 80, 86, 86, 87, 87, 99, 99, 103, 103, 116, 116, 117, 117, 120, 120, 126, 126, 137, 137, 139, 139, 139, 139, 150, 150, 150, 150, 154, 154, 157, 157, 159, 159, 162, 162, 175, 175, 176, 176, 182, 182, 188, 188, 195, 195, 213, 213, 223, 223, 232, 232, 239, 239, 244, 244, 246, 246, 288, 288, 288, 288, 644, 644, 666, 666, 671, 671, 683, 683, 687, 687, 711, 711]}, "dispersion_cm-1": {"(ζ, 0, 0)": {"ζ = 0": [-98, -98, 0, 0, 0, 79, 79, 79, 87, 87, 88, 88, 88, 90, 90, 90, 100, 100, 100, 107, 107, 110, 120, 120, 120, 121, 121, 121, 125, 125, 125, 127, 143, 143, 143, 144, 144, 144, 156, 156, 156, 168, 168, 168, 170, 170, 170, 181, 181, 181, 191, 191, 191, 214, 214, 214, 214, 217, 217, 217, 220, 220, 220, 222, 222, 243, 249, 249, 287, 287, 287, 295, 643, 643, 643, 648, 648, 648, 697, 707, 707, 707, 720, 720], "ζ = 1/2*": [-72, -62, 23, 23, 64, 66, 66, 73, 77, 78, 80, 84, 84, 86, 86, 94, 100, 105, 105, 105, 113, 114, 115, 115, 117, 119, 126, 126, 127, 128, 128, 133, 138, 138, 148, 151, 151, 152, 154, 154, 155, 163, 163, 165, 166, 169, 169, 174, 174, 180, 182, 191, 194, 194, 202, 209, 213, 213, 221, 221, 228, 228, 229, 234, 236, 245, 247, 248, 287, 287, 287, 292, 644, 644, 652, 654, 654, 661, 690, 698, 698, 708, 711, 716], "ζ = 1": [18, 18, 45, 45, 60, 60, 62, 62, 77, 77, 80, 80, 86, 86, 87, 87, 99, 99, 103, 103, 116, 116, 117, 117, 120, 120, 126, 126, 137, 137, 139, 139, 139, 139, 150, 150, 150, 150, 154, 154, 157, 157, 159, 159, 162, 162, 175, 175, 176, 176, 182, 182, 188, 188, 195, 195, 213, 213, 223, 223, 232, 232, 239, 239, 244, 244, 246, 246, 288, 288, 288, 288, 644, 644, 666, 666, 671, 671, 683, 683, 687, 687, 711, 711]}, "(ζ, ζ, 0)": {"ζ = 0": [-98, -98, 0, 0, 0, 79, 79, 79, 87, 87, 88, 88, 88, 90, 90, 90, 100, 100, 100, 107, 107, 110, 120, 120, 120, 121, 121, 121, 125, 125, 125, 127, 143, 143, 143, 144, 144, 144, 156, 156, 156, 168, 168, 168, 170, 170, 170, 181, 181, 181, 191, 191, 191, 214, 214, 214, 214, 217, 217, 217, 220, 220, 220, 222, 222, 243, 249, 249, 287, 287, 287, 295, 643, 643, 643, 648, 648, 648, 697, 707, 707, 707, 720, 720], "ζ = 1/2*": [-50, -39, 39, 49, 58, 59, 64, 72, 73, 74, 77, 82, 82, 89, 90, 91, 92, 101, 102, 104, 113, 114, 115, 119, 119, 122, 125, 126, 128, 129, 134, 135, 137, 139, 148, 149, 150, 151, 155, 157, 160, 160, 161, 164, 165, 167, 168, 170, 171, 173, 181, 185, 192, 201, 202, 205, 210, 212, 220, 222, 228, 231, 236, 236, 243, 246, 246, 247, 286, 287, 287, 291, 644, 648, 654, 656, 659, 677, 678, 693, 700, 701, 709, 713], "ζ = 1": [18, 18, 45, 45, 60, 60, 62, 62, 77, 77, 80, 80, 86, 86, 87, 87, 99, 99, 103, 103, 116, 116, 117, 117, 120, 120, 126, 126, 137, 137, 139, 139, 139, 139, 150, 150, 150, 150, 154, 154, 157, 157, 159, 159, 162, 162, 175, 175, 176, 176, 182, 182, 188, 188, 195, 195, 213, 213, 223, 223, 232, 232, 239, 239, 244, 244, 246, 246, 288, 288, 288, 288, 644, 644, 666, 666, 671, 671, 683, 683, 687, 687, 711, 711]}, "(ζ, ζ, ζ)": {"ζ = 0": [-98, -98, 0, 0, 0, 79, 79, 79, 87, 87, 88, 88, 88, 90, 90, 90, 100, 100, 100, 107, 107, 110, 120, 120, 120, 121, 121, 121, 125, 125, 125, 127, 143, 143, 143, 144, 144, 144, 156, 156, 156, 168, 168, 168, 170, 170, 170, 181, 181, 181, 191, 191, 191, 214, 214, 214, 214, 217, 217, 217, 220, 220, 220, 222, 222, 243, 249, 249, 287, 287, 287, 295, 643, 643, 643, 648, 648, 648, 697, 707, 707, 707, 720, 720], "ζ = 1/4*": [-78, -78, 32, 32, 52, 70, 70, 74, 77, 77, 82, 82, 84, 90, 91, 91, 98, 98, 104, 109, 111, 111, 118, 120, 120, 120, 121, 124, 124, 125, 125, 134, 138, 138, 147, 149, 150, 150, 152, 157, 157, 164, 164, 166, 169, 169, 169, 173, 173, 179, 182, 193, 193, 200, 208, 208, 214, 216, 219, 219, 224, 224, 230, 230, 237, 245, 248, 248, 287, 287, 287, 293, 644, 644, 647, 651, 658, 658, 691, 702, 702, 705, 716, 716], "ζ = 1/2": [-44, -44, 54, 54, 54, 54, 70, 71, 71, 73, 73, 74, 83, 87, 87, 88, 93, 93, 106, 106, 113, 113, 115, 121, 122, 124, 124, 125, 125, 127, 127, 137, 140, 140, 142, 149, 149, 150, 158, 158, 159, 159, 160, 162, 167, 167, 169, 169, 169, 169, 183, 193, 193, 196, 206, 206, 206, 217, 221, 221, 228, 228, 237, 237, 246, 246, 246, 247, 286, 287, 287, 291, 644, 644, 645, 665, 676, 677, 677, 686, 686, 704, 714, 714]}}, "density_of_states": {"bin_width_cm-1": 40, "percent_of_modes": [2, 9, 17, 20, 15, 11, 5, 5, 0, 0, 0, 0, 0, 0, 0, 0, 8, 7, 0], "percent_imaginary": 1.9}, "mean_frequency_cm-1": null, "zero_point_energy_meV_per_atom": null, "vibrational_entropy_J_per_K_mol_atoms": null, "isochoric_heat_capacity_J_per_K_mol_atoms": null}, "ground_state": {"method": "r²SCAN", "program": "our DFT code", "energy_above_hull_meV_per_atom": 57, "magnetic_order": "ferromagnetic"}, "notes_on_the_results": {"notes": ["For the interpolation, each force constant is shared among its pair's periodic images, with weights that fall as the seventh power of their distance, and the shares are then adjusted to meet Born and Huang's conditions of rotational invariance and zero stress. That leaves the modes at the superlattice's own wavevectors as they were calculated.", "The structure was relaxed with older ones.", "The imaginary modes weren't calculated again with more k-points, although too few can make one where the bands are steep.", "There are imaginary modes at 2 of the 3 wavevectors that were calculated. The lowest calculated mode is 98i cm⁻¹ at Γ. It has 63% of its kinetic energy on Co and 37% on Ta. Co moves furthest. So in r²SCAN the crystal would distort at 0 K, but that functional can invent such a mode in a magnetic metal. In our test it gave a stable ferromagnet (hcp Co) a mode of about 250i cm⁻¹ in two codes, where PBEsol has a real one at 266 cm⁻¹.", "The sums over the modes don't count as values, since they need every mode to be real. With every imaginary mode, which is 1.9% of all, taken as a real one of the same size, the sums over the zone give a mean frequency of 226 cm⁻¹, a zero-point energy of 42.1 meV per atom, and at 298 K an entropy of 31.7 and a heat capacity of 21.9 J/(K·mol of atoms). The lowest gap in the spectrum runs from 249 to 286 cm⁻¹.", "The forces are those of its calculated ferromagnetic order at 0 K.", "The dispersion's lines are in the reciprocal axes of the conventional cell, and run from Γ up to the wave that doubles the primitive cell. A point with * is interpolated, which is least sure for the lowest branches, and can make a real mode imaginary, or an imaginary one real."]}, "run_times": {"this_property": ["Our DFT code, r²SCAN single point, 9 runs (28 atoms, 6×6×6 k-mesh, spin-polarised): 73 s to 13 min each on 16 vCPUs, summing to 60 min.", "Our DFT code, r²SCAN single point, 17 runs (56 atoms, 108 k-points, spin-polarised): 5.8 to 19 min each on 60 vCPUs (Intel Xeon), summing to 3.6 h.", "phonopy, phonon spectrum and thermal properties from given force constants, 2 runs (28 atoms): 4 to 9 s each on 1 vCPU (Intel Xeon).", "phonopy, phonon density of states from given force constants (28 atoms): 2 s on 1 vCPU (Intel Xeon).", "phonopy, phonon dispersion from given force constants (28 atoms): 1 s on 1 vCPU (Intel Xeon).", "Together these used 230 vCPU-hours."]}}